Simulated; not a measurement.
{"formula": "AgAl(SeO4)2", "space_group": "P-3", "property": "Bader charges", "method": {"name": "r²SCAN, with Bader's analysis of the density", "program": "our DFT code", "known_error": "In our tests on over 100 crystals, our DFT code's and VASP's mean charges of an element differed by 0.01 e in the median, and by about 0.3 e at most, in perchlorates, where our DFT code's match a calculation with all the electrons."}, "notes": ["Sites are numbered by element in the order of the structure's list, and are given only where an element's atoms differ by 0.05 e or more.", "A Bader charge is not an oxidation state: in a salt it's usually smaller, and in an alloy it also counts how the atoms share the space.", "Our own script averages the atoms' charges, and gives any maximum of the density on a bond between two like atoms of a non-metal or metalloid to those atoms.", "The remaining notes are on the crystal's structure and ground state.", "r²SCAN puts Cu's and Ag's filled d levels too high, so such a compound's gap is typically 0.8 to 1.5 eV too narrow, and can close."], "caution": "The crystal's structure or ground state is in some doubt; see the notes after the results.", "values": {"mean_charges_e": {"Ag": 0.78, "Al": 2.62, "Se": 3.03, "O": -1.18}, "charges_of_unlike_sites_e": {"O1": -1.05, "O2": -1.23}, "mean_basin_volumes_Å3": {"Ag": 19.6, "Al": 3.2, "Se": 7.9, "O": 14.0}}, "structure": {"cell": {"a": 4.87, "c": 7.321}, "sites": [["Ag", "1a", 0, 0, 0], ["Al", "1b", 0, 0, 0.5], ["Se", "2d", "1/3", "2/3", 0.2712], ["O", "2d", "1/3", "2/3", 0.0506], ["O", "6g", 0.0363, 0.3267, 0.3452]], "relaxed_in": "r²SCAN", "starting_structure": "a calculated one from the Alexandria database"}, "ground_state": {"method": "r²SCAN", "program": "our DFT code", "energy_above_hull_meV_per_atom": 16, "magnetic_order": "none"}, "notes_on_the_results": {"notes": ["The remaining notes are on the crystal's structure and ground state.", "Another structure of this formula, one built by analogy with a form of TlAlSe₂O₈, in space group C2/m, lies 16 meV per atom below the crystal."]}, "run_times": {"this_property": ["Our DFT code, r²SCAN single point with Bader charges (12 atoms, 288 k-points): 17 s on 4 vCPUs (AMD EPYC)."]}}